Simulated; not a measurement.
{"formula": "Mg3ZnO4", "space_group": "Pmmm", "property": "point defect", "of": {"defect": "interstitial Zn"}, "method": {"name": "HSE06 supercell at one k-point, with the atoms held where r²SCAN left them after a search in PBEsol, and corrected for its size", "program": "VASP 6.6.1, with our DFT code for the band gap and the permittivities, and pydefect 0.10.1 for the correction"}, "notes": ["Charges from +2 to 0 were calculated, in a supercell of 96 atoms whose images lie 10.3 Å apart. There, at one mean-value k-point, away from Γ, VASP relaxed seven defect structures with PBEsol, and then, with r²SCAN, the best at each charge that the defect held. A relaxation stops, often at its first step in the second functional, once it is predicted to gain under 4 meV more in the first or 8 meV in the second, and that gain is counted. One that runs out of steps may have up to 50 meV left. The size correction (after Kumagai and Oba) uses a static permittivity of 11.9 to 13.0 by axis.", "Each charge's spin was chosen at a k-point that splits degenerate levels, and in PBEsol unless another came close there, so a higher one may be the true one. Only its likeliest places were calculated, so a lower one may have been missed. Only the nearest neighbours are listed, so longer bonds may be left out.", "The remaining notes are on the crystal's structure and ground state.", "The gap in r²SCAN is typically 20 to 30% too narrow, by our tests."], "caution": "Some of these results are doubtful; see the notes after them.", "structure": {"cell": {"a": 2.988, "b": 4.219, "c": 5.968}, "sites": [["Mg", "1a", 0, 0, 0], ["Mg", "2t", 0.5, 0.5, 0.2501], ["Zn", "1c", 0, 0, 0.5], ["O", "1e", 0, 0.5, 0], ["O", "1g", 0, 0.5, 0.5], ["O", "2s", 0.5, 0, 0.2447]], "relaxed_in": "r²SCAN", "starting_structure": "a calculated one from the Alexandria database"}, "values": {"host_band_gap_eV": 4.88, "stable_charges": [2, 1, 0], "further_charges_may_be_stable": true, "transition_levels": [{"charges": "+2/+1", "above_valence_band_eV": 3.96, "below_conduction_band_eV": 0.92}, {"charges": "+1/0", "above_valence_band_eV": 4.27, "below_conduction_band_eV": 0.6}]}, "ground_state": {"method": "r²SCAN", "program": "our DFT code", "energy_above_hull_meV_per_atom": 23, "magnetic_order": "none"}, "notes_on_the_results": {"notes": ["VASP then ran HSE06 on three of the defect's structures and on the perfect cell, with the atoms held. Those are the states that were stable in r²SCAN or might become so, and the hybrid hasn't tested any other charge. The valence-band top is the perfect cell's highest level, moved by r²SCAN's step from its k-point to the true top, and the gap of 4.9 eV is HSE06's by our DFT code.", "As the Fermi level rises through the gap, the defect's charge goes from +2 to +1, then 0. (+2/+1) lies 3.96 eV above the valence-band top and 0.92 eV below the conduction-band bottom. (+1/0) lies 4.27 eV above the valence-band top and 0.60 eV below the conduction-band bottom. No negative state was found to be stable in the gap.", "Counting from the valence-band top, the study from r²SCAN's energies, in the same gap, has (+2/+1) at 4.01 eV; (+1/0) at 4.30 eV.", "At a charge of +2, it has 4 O at 1.81 to 2.17 Å, and 2 Zn atoms have moved 0.6 to 0.8 Å away from it. At a charge of +1, with one unpaired electron and 47% of the atoms' spin on two Zn, it has 3 O at 1.88 to 2.01 Å and 1 Zn at 2.15 Å, and one Zn atom has moved 0.9 Å away from it. At a charge of 0, it has 3 O at 1.93 to 2.02 Å and 1 Zn at 2.07 Å, and one Zn atom has moved 1.0 Å away from it.", "No run was made at a negative charge, since the search stops where PBEsol shows no level of the defect's own for more electrons, so such a state isn't ruled out.", "HSE06 often makes so wide a gap too narrow, by a few tenths of an eV or, in the widest, by over 2 eV, so levels may lie further from one edge or both than is given, and one just inside the true gap may be missed.", "Another form of this crystal is 1 meV per atom lower, so this one may be unstable to a distortion that this supercell can't hold."], "on_the_method": {"known_error": "This sort of defect wasn't checked systematically, but donors' levels deeper than 0.1 eV were 0.3 eV from measured ones on average, and anion vacancies' 0.5 eV."}}, "run_times": {"this_property": ["Our DFT code, r²SCAN single point (8 atoms, 120 k-points): 6 s on 4 vCPUs (AMD EPYC).", "Our DFT code, HSE06 single point with band energies (8 atoms, 108 k-points, bands at 4 k-points): 30 s on 16 vCPUs (AMD EPYC).", "Our DFT code, r²SCAN single point with band energies (8 atoms, 256 k-points, bands at 4 k-points): 6 s on 4 vCPUs (AMD EPYC).", "Our DFT code, r²SCAN DFPT Γ-point phonons, permittivity and Born charges with their ground state (8 atoms, 120 k-points, further k-points of its own for the field's response): 13 s on 16 vCPUs (AMD EPYC).", "pydefect, finite-size charge corrections, 9 runs: 2 to 3 s each on 4 vCPUs, summing to 20 s.", "Its runs, timed or not, include those on the perfect crystal, and the semilocal search for the defect's structures."]}}